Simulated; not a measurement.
{"formula": "ZnGeO3", "space_group": "R3c", "property": "point defect", "of": {"defect": "Cl on O's site"}, "method": {"name": "HSE06 supercell at one k-point, with the atoms held where r²SCAN left them after a search in PBEsol, and corrected for its size", "program": "VASP 6.6.1, with our DFT code for the band gap and the permittivities, and pydefect 0.10.1 for the correction"}, "notes": ["Charges from +1 to −1 were calculated, in a supercell of 80 atoms whose images lie 10.0 Å apart. There, at one mean-value k-point, away from Γ, VASP relaxed ten defect structures with PBEsol, and then, with r²SCAN, the best at each charge that the defect held. A relaxation stops, often at its first step in the second functional, once it is predicted to gain under 4 meV more in the first or 8 meV in the second, and that gain is counted. One that runs out of steps may have up to 50 meV left. The size correction (after Kumagai and Oba) uses a static permittivity of 14 to 26 by axis.", "Only the nearest neighbours are listed, so longer bonds may be left out.", "The remaining notes are on the crystal's structure and ground state.", "The gap of an oxide of Zn, Cd, In or tetravalent Sn in r²SCAN is often half the real one."], "caution": "Some of these results are doubtful; see the notes after them.", "values": {"host_band_gap_eV": 3.68, "stable_charges": [1, 0], "transition_levels": [{"charges": "+1/0", "above_valence_band_eV": 3.67, "below_conduction_band_eV": 0.01, "kind": "shallow donor"}]}, "structure": {"cell": {"a": 5.016, "c": 13.051}, "sites": [["Zn", "6a", 0, 0, 0], ["Ge", "6a", 0, 0, 0.2238], ["O", "18b", 0.0542, 0.345, 0.2967]], "relaxed_in": "r²SCAN", "starting_structure": "a calculated one from the Open Quantum Materials Database"}, "ground_state": {"method": "r²SCAN", "program": "our DFT code", "energy_above_hull_meV_per_atom": 81, "magnetic_order": "none"}, "notes_on_the_results": {"notes": ["VASP then ran HSE06 on two of the defect's structures and on the perfect cell, with the atoms held. Those are the states that were stable in r²SCAN or might become so, and the hybrid hasn't tested any other charge. The valence-band top is the perfect cell's highest level, moved by r²SCAN's step from its k-point to the true top, and the gap of 3.7 eV is HSE06's by our DFT code.", "As the Fermi level rises through the gap, the defect's charge goes from +1 to 0. (+1/0) is shallow: no deeper state of its electron was found, and a hydrogen-like model with a calculated band mass of 0.26 free-electron masses binds it by roughly 0.012 eV. No negative state was found to be stable in the gap.", "Counting from the valence-band top, the study from r²SCAN's energies, in the same gap, has (+1/0) shallow, about 0.012 eV from the conduction-band bottom by a hydrogen-like model.", "At a charge of +1, it has 2 Zn at 2.19 to 2.50 Å and 2 Ge at 2.21 to 2.28 Å, where O had 2 Ge at 1.87 to 1.95 Å and 2 Zn at 1.97 to 2.28 Å.", "In HSE06 some of the charge is in a band at a charge of 0, so that state is left out.", "At a charge of −1 the extra electrons spread widely from each of the search's usual starting structures that settled in PBEsol, whose conduction band lies too low. So four distorted starting structures were relaxed again at a k-point where that band lies 0.81 eV higher. None gave a settled structure with those electrons localised in the gap. A DX centre isn't ruled out.", "These further numbers aren't settled. A state at a charge of 0 isn't counted, since some of the charge is in a band. If it is counted, then by HSE06's own states, at +1 and 0, (+1/0) lies 0.67 eV inside the conduction band. The energy of so spread an electron depends on the cell. At its one k-point, the perfect crystal's lowest empty level lies 0.94 eV above the conduction-band bottom, and the electron gains up to 0.17 eV by exchange with itself.", "A shallow level's depth isn't the hybrid's own, since the model takes its mass and permittivity from the study in r²SCAN. HSE06 often makes so wide a gap too narrow, by a few tenths of an eV or, in the widest, by over 2 eV, so levels may lie further from one edge or both than is given, and one just inside the true gap may be missed.", "The remaining notes are on the crystal's structure and ground state.", "Another structure of this formula, one from the Materials Project in space group R-3, lies 65 meV per atom below the crystal."], "on_the_method": {"known_error": "Twenty donors' levels were 0.13 eV from measured ones on average, but the eight deeper than 0.1 eV were 0.3 off and the worst 1.2."}}, "run_times": {"this_property": ["Our DFT code, r²SCAN single point (10 atoms, 98 k-points): 5 s on 4 vCPUs (Intel Xeon 6975P-C).", "Our DFT code, HSE06 single point (10 atoms, 98 k-points): 15 s on 16 vCPUs (AMD EPYC).", "Our DFT code, r²SCAN single point with band energies (10 atoms, 6×6×6 k-mesh, bands at 4 k-points): 7 s on 4 vCPUs (AMD EPYC).", "Our DFT code, r²SCAN DFPT Γ-point phonons, permittivity and Born charges with their ground state (10 atoms, 162 k-points, further k-points of its own for the field's response): 2.2 min on 4 vCPUs (AMD EPYC 7R43).", "pydefect, finite-size charge corrections, 12 runs: 2 s each on 4 vCPUs, summing to 24 s.", "Its runs, timed or not, include those on the perfect crystal, and the semilocal search for the defect's structures."]}}